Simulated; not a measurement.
{"material": "amorphous SiO₂/largely crystalline HfO₂ with an oxide layer of 75% Rb and 25% Ge", "family": "dipole layers between amorphous silica and largely crystalline hafnia", "design": {"dopant": "Rb", "codopant": "Ge", "share": 25}, "added_cations_1e14_per_cm2": {"Ge": 1.81, "Rb": 5.44}, "method": "Learned potentials made this structure. NEP89 quenched the two films, and PET-MAD relaxed them, and then, with every mass set to 25 u, melted the middle of the stack at 5000 K, held it at 3200 K for 4.5 ps, cooled it to 1400 K in 9 ps and then to 100 K, and relaxed it. r²SCAN at 500 eV (PAW, Γ point, dipole correction) then relaxed it for up to 12 steps, towards 0.12 eV/Å. Atoms tagged 0 stayed where the potentials put them, and those tagged 2 moved as one body. The undoped stacks' and crystalline oxides' values were calculated beforehand in the DFT code, with the same PAW files. A threshold shift is the vacuum step of a blank, which is the same stack with a layer of HfO₂, less this stack's.", "check_against_measurements": "This method missed its check: for six elements, differences between mean shifts were 0.32 V off, where 0.25 was allowed and predicting no change gives 0.44. That supports a large change's direction, and not its size. The other quantities are unchecked. No measured shift was compared for Ge. No measured shift was compared for Rb.", "limits": "There is no silicon channel, gate metal or fixed charge, and the layer was put at the interface by hand. The potentials have no explicit long-range electrostatics. PET-MAD's energies favour large dipoles more than r²SCAN's do, so it probably exaggerates differences between layers. The slab's free faces can set its gap. The melt's height is fixed by an assumed volume for each oxide, which the added thickness mostly repeats.", "note": "This is one small glass. Its step scatters from glass to glass by 0.6 to 1.2 V, depending on the layer, so only the mean of many is a prediction. A state's shares are as the DFT code divides it among the atoms, and another division would give other shares.", "zero_of_the_shifts": "The blank only adds HfO₂ to HfO₂, which should shift nothing, yet its vacuum step lies 0.26 ± 0.05 V from that of the stack with no layer, for an unknown cause. So the zero of these shifts is unsure by about that much, and those from the blank were mostly more negative than the measured ones.", "threshold_shift_of_all_cells_V": {"mean": -1.638, "standard_error": 0.102, "cells": 123, "mean_from_the_stack_with_no_layer": -1.373}, "r2SCAN": {"vacuum_step_hafnia_less_silica_eV": -0.966, "slab_gap_eV": 3.985, "highest_filled_state_shares": {"O": 0.93, "Si": 0.05, "Hf": 0.0, "Ge": 0.0, "Rb": 0.01}, "lowest_empty_state_shares": {"O": 0.56, "Si": 0.02, "Hf": 0.28, "Ge": 0.05, "Rb": 0.09}, "threshold_shift_V": -0.892, "largest_force_left_eV_per_angstrom": 0.1, "dopants": {"Ge": {"effective_coordination_number": 3.99, "oxygen_bond_angstrom": 1.745, "share_of_its_oxygens_on_Si": 0.38, "share_of_its_oxygens_on_Hf": 0.62}, "Rb": {"effective_coordination_number": 5.54, "oxygen_bond_angstrom": 2.888, "share_of_its_oxygens_on_Si": 0.47, "share_of_its_oxygens_on_Hf": 0.53}}, "Si_O_Si_bridges": 44, "oxygens_on_one_Si": 8, "O_O_bonds": 0}, "structure_from_the_learned_potentials": {"cell_angstrom": [10.5, 10.5, 30.0], "elements": "O O Si O Si O O O O O Si Si O O O O O O O Si O O Si O O O O O Si O O O O Si O Si O Si O O Si O O O Si O O O Si O Si Si Si Si Si O O O O O O O O O Si Si Si Si O Si O Si Hf O O O Hf Hf O O O O O O Hf Hf O O O O O O O O O O O O O O O Hf Hf O O Hf Hf O O Hf Hf O O O Hf O O Hf Hf Hf O Hf O O O O O Hf O O Hf Hf O Hf O O O O Hf Hf O O Hf Hf O O O Ge O Rb Rb O Ge O O Rb Rb Rb Rb", "tags": "000100110111100000111011001101010000010101100100101111111100111110000000112212212121222121111221222222112111122221221122112121122211211112121112111111111111111", "positions_angstrom": [[3.497, 2.172, 6.591], [4.709, 10.22, 8.918], [0.591, 2.062, 8.952], [7.455, 2.567, 9.646], [2.102, 1.363, 6.601], [1.678, 7.81, 5.493], [0.798, 2.164, 10.537], [5.76, 2.949, 16.196], [9.574, 1.588, 8.609], [8.639, 0.558, 10.869], [6.9, 4.02, 10.056], [9.347, 5.26, 11.745], [5.627, 3.844, 11.017], [1.025, 2.388, 5.935], [9.637, 4.157, 6.684], [4.038, 8.484, 6.145], [7.383, 0.137, 8.56], [5.687, 0.768, 6.751], [4.752, 8.46, 10.911], [4.317, 4.573, 11.664], [10.211, 6.082, 10.601], [10.448, 8.305, 9.226], [4.544, 1.03, 9.919], [7.993, 4.789, 10.947], [1.365, 6.654, 7.873], [8.922, 6.267, 8.304], [8.177, 7.758, 10.49], [2.328, 7.814, 10.151], [2.509, 8.99, 6.251], [8.808, 6.536, 12.723], [2.26, 10.498, 5.726], [3.077, 1.102, 10.605], [4.19, 7.248, 8.521], [8.236, 1.189, 9.428], [9.948, 6.637, 5.958], [6.011, 10.142, 7.892], [7.526, 5.428, 6.264], [3.905, 7.346, 10.104], [5.747, 3.474, 6.665], [5.257, 9.822, 13.169], [4.978, 2.168, 7.205], [10.031, 4.166, 12.602], [2.987, 3.686, 11.204], [4.911, 2.234, 8.848], [9.001, 5.64, 6.812], [6.432, 7.58, 12.652], [5.216, 6.1, 6.625], [1.629, 1.094, 8.149], [2.208, 2.3, 11.326], [0.963, 3.523, 8.312], [4.958, 8.337, 12.541], [9.401, 7.096, 9.61], [5.663, 0.83, 12.87], [4.465, 2.133, 15.546], [7.953, 7.783, 12.124], [4.093, 5.921, 10.774], [4.452, 4.751, 13.207], [1.922, 1.981, 12.874], [6.573, 4.87, 8.718], [2.074, 9.091, 7.803], [5.484, 1.08, 11.262], [7.264, 1.052, 13.129], [9.822, 0.943, 13.26], [4.918, 1.748, 14.007], [8.573, 0.334, 12.461], [6.244, 4.941, 7.111], [4.938, 7.596, 7.153], [1.471, 7.997, 8.799], [6.199, 8.6, 7.425], [1.042, 6.544, 6.274], [1.518, 5.007, 5.99], [0.704, 3.779, 6.71], [9.742, 9.265, 20.341], [2.84, 10.078, 18.709], [6.418, 6.48, 22.692], [9.918, 3.957, 22.502], [1.593, 3.65, 16.693], [8.168, 5.365, 22.984], [8.164, 9.244, 24.438], [8.052, 10.389, 20.872], [6.418, 3.956, 22.5], [10.016, 5.402, 18.622], [2.918, 6.48, 22.694], [6.121, 10.283, 18.674], [4.668, 5.366, 22.984], [1.166, 0.117, 22.97], [8.171, 6.805, 24.504], [10.06, 2.478, 19.962], [9.917, 1.237, 22.684], [4.092, 0.811, 16.486], [8.2, 7.94, 20.264], [8.369, 5.246, 20.699], [0.349, 3.0, 15.195], [4.665, 9.245, 24.442], [4.668, 6.804, 24.507], [1.397, 5.066, 20.909], [6.415, 9.208, 22.488], [4.666, 3.991, 24.453], [9.918, 6.482, 22.682], [4.666, 1.549, 24.499], [9.918, 9.211, 22.486], [6.419, 7.955, 24.075], [4.593, 6.52, 19.228], [4.822, 0.118, 20.838], [2.918, 9.206, 22.488], [8.162, 6.389, 18.903], [10.14, 4.385, 20.296], [10.104, 10.416, 18.792], [3.209, 3.152, 15.67], [1.167, 5.365, 22.983], [9.918, 7.953, 24.069], [1.168, 3.991, 24.455], [1.167, 1.549, 24.501], [5.011, 2.778, 18.896], [2.918, 7.954, 24.075], [2.917, 1.232, 22.683], [4.531, 8.101, 20.528], [4.465, 0.823, 19.039], [9.918, 2.698, 24.082], [6.417, 2.698, 24.08], [1.731, 3.713, 18.72], [0.97, 1.3, 19.33], [8.166, 3.991, 24.456], [9.31, 7.601, 17.748], [2.916, 3.956, 22.499], [1.383, 5.602, 16.538], [4.482, 5.145, 20.675], [4.666, 0.116, 22.968], [1.163, 6.804, 24.504], [6.417, 1.232, 22.686], [2.175, 10.373, 16.591], [2.961, 3.841, 20.324], [8.167, 1.549, 24.503], [2.578, 8.774, 20.294], [1.162, 10.336, 20.856], [2.858, 1.875, 20.113], [0.749, 7.907, 19.915], [1.166, 9.244, 24.441], [0.777, 7.044, 17.863], [8.167, 0.119, 22.969], [7.147, 4.701, 18.08], [6.308, 7.385, 18.733], [6.425, 9.107, 20.287], [2.917, 2.698, 24.078], [1.349, 1.51, 17.348], [1.401, 0.33, 14.851], [3.683, 7.77, 13.246], [0.669, 1.732, 14.069], [2.798, 7.222, 18.798], [7.321, 2.485, 20.351], [4.348, 6.389, 15.348], [1.393, 8.593, 16.733], [5.659, 3.907, 17.703], [8.529, 9.214, 12.709], [4.406, 5.119, 17.732], [7.24, 4.04, 13.857], [1.525, 9.327, 12.383], [8.364, 9.963, 16.663], [1.692, 5.536, 13.472]]}, "structure_after_r2SCAN": {"cell_angstrom": [10.5, 10.5, 30.0], "elements": "O O Si O Si O O O O O Si Si O O O O O O O Si O O Si O O O O O Si O O O O Si O Si O Si O O Si O O O Si O O O Si O Si Si Si Si Si O O O O O O O O O Si Si Si Si O Si O Si Hf O O O Hf Hf O O O O O O Hf Hf O O O O O O O O O O O O O O O Hf Hf O O Hf Hf O O Hf Hf O O O Hf O O Hf Hf Hf O Hf O O O O O Hf O O Hf Hf O Hf O O O O Hf Hf O O Hf Hf O O O Ge O Rb Rb O Ge O O Rb Rb Rb Rb", "tags": "000100110111100000111011001101010000010101100100101111111100111110000000112212212121222121111221222222112111122221221122112121122211211112121112111111111111111", "positions_angstrom": [[3.497, 2.172, 6.591], [4.709, 10.22, 8.918], [0.591, 2.062, 8.952], [7.474, 2.567, 9.672], [2.102, 1.363, 6.601], [1.678, 7.81, 5.493], [0.834, 2.129, 10.534], [6.059, 2.407, 16.005], [9.574, 1.588, 8.609], [8.695, 0.482, 10.817], [6.905, 4.019, 10.053], [9.375, 5.22, 11.716], [5.634, 3.82, 11.005], [1.025, 2.388, 5.935], [9.637, 4.157, 6.684], [4.038, 8.484, 6.145], [7.383, 0.137, 8.56], [5.687, 0.768, 6.751], [4.766, 8.367, 10.926], [4.317, 4.53, 11.654], [10.241, 6.064, 10.585], [10.448, 8.305, 9.226], [4.571, 1.015, 9.902], [7.999, 4.802, 10.93], [1.365, 6.654, 7.873], [8.922, 6.267, 8.304], [8.168, 7.693, 10.468], [2.326, 7.794, 10.147], [2.509, 8.99, 6.251], [8.876, 6.495, 12.71], [2.26, 10.498, 5.726], [3.133, 1.059, 10.616], [4.19, 7.248, 8.521], [8.236, 1.189, 9.428], [9.948, 6.637, 5.958], [6.011, 10.142, 7.892], [7.526, 5.428, 6.264], [3.892, 7.298, 10.101], [5.747, 3.474, 6.665], [5.502, 9.681, 13.086], [4.978, 2.168, 7.205], [10.032, 4.098, 12.551], [2.999, 3.618, 11.238], [4.911, 2.234, 8.848], [9.001, 5.64, 6.812], [6.438, 7.373, 12.613], [5.216, 6.1, 6.625], [1.629, 1.094, 8.149], [2.238, 2.216, 11.336], [0.963, 3.523, 8.312], [5.008, 8.225, 12.547], [9.417, 7.079, 9.602], [5.808, 0.697, 12.742], [4.693, 1.7, 15.399], [7.939, 7.674, 12.094], [4.037, 5.859, 10.75], [4.486, 4.718, 13.194], [1.99, 1.887, 12.886], [6.573, 4.87, 8.718], [2.074, 9.091, 7.803], [5.603, 0.986, 11.162], [7.386, 1.007, 13.046], [9.969, 0.641, 13.192], [4.974, 1.593, 13.797], [8.649, 0.213, 12.397], [6.244, 4.941, 7.111], [4.938, 7.596, 7.153], [1.471, 7.997, 8.799], [6.199, 8.6, 7.425], [1.042, 6.544, 6.274], [1.518, 5.007, 5.99], [0.704, 3.779, 6.71], [10.235, 8.584, 20.099], [3.309, 9.471, 18.43], [6.948, 5.799, 22.444], [10.448, 3.276, 22.254], [1.813, 3.123, 16.645], [8.697, 4.683, 22.736], [8.693, 8.563, 24.19], [8.561, 9.726, 20.604], [6.947, 3.274, 22.252], [10.498, 4.727, 18.337], [3.447, 5.798, 22.445], [6.576, 9.642, 18.414], [5.196, 4.684, 22.736], [1.696, -0.564, 22.722], [8.7, 6.124, 24.256], [10.474, 1.791, 19.736], [10.446, 0.555, 22.436], [4.423, 0.268, 16.175], [8.684, 7.262, 20.07], [8.909, 4.572, 20.446], [0.476, 2.513, 15.236], [5.194, 8.564, 24.193], [5.197, 6.123, 24.259], [1.925, 4.416, 20.676], [6.944, 8.527, 22.24], [5.195, 3.31, 24.205], [10.447, 5.801, 22.434], [5.195, 0.868, 24.25], [10.447, 8.53, 22.238], [6.948, 7.273, 23.826], [5.08, 5.912, 19.03], [5.31, -0.528, 20.583], [3.447, 8.524, 22.239], [8.649, 5.716, 18.706], [10.687, 3.698, 20.028], [10.634, 9.727, 18.544], [3.437, 2.668, 15.658], [1.696, 4.684, 22.734], [10.447, 7.271, 23.821], [1.698, 3.31, 24.206], [1.696, 0.867, 24.252], [5.402, 2.182, 18.705], [3.447, 7.273, 23.827], [3.446, 0.55, 22.434], [5.034, 7.472, 20.322], [4.925, 0.187, 18.804], [10.447, 2.017, 23.834], [6.946, 2.016, 23.832], [2.072, 3.014, 18.638], [1.434, 0.66, 19.119], [8.695, 3.31, 24.208], [9.783, 7.016, 17.612], [3.445, 3.274, 22.251], [1.854, 5.064, 16.393], [4.997, 4.504, 20.446], [5.195, -0.566, 22.72], [1.692, 6.122, 24.256], [6.946, 0.551, 22.438], [2.549, 9.815, 16.319], [3.492, 3.17, 20.121], [8.696, 0.868, 24.254], [3.092, 8.165, 20.044], [1.663, 9.673, 20.616], [3.334, 1.213, 19.898], [1.269, 7.242, 19.717], [1.695, 8.562, 24.192], [1.244, 6.5, 17.675], [8.696, -0.563, 22.721], [7.576, 4.068, 17.862], [6.802, 6.75, 18.526], [6.925, 8.459, 20.036], [3.446, 2.017, 23.83], [1.749, 0.913, 17.145], [1.591, -0.142, 14.672], [3.744, 7.751, 13.34], [0.838, 1.316, 14.05], [3.32, 6.67, 18.538], [7.78, 1.828, 20.085], [4.394, 6.241, 15.411], [1.848, 7.99, 16.458], [6.054, 3.327, 17.518], [8.489, 9.108, 12.666], [4.806, 4.533, 17.542], [7.236, 3.917, 13.773], [1.191, 8.579, 12.554], [8.784, 9.368, 16.489], [1.747, 5.125, 13.586]]}, "run_times": ["melt and quench of 2 cells with the learned potential PET-MAD, 64 runs (159 atoms): 2,054 to 6,371 s each on 4 vCPUs (AMD EPYC, Intel Xeon).", "r²SCAN relaxation, 125 runs (159 atoms): 105 to 773 s each on 16 vCPUs (AMD EPYC, Intel Xeon).", "HSE06 single point, 4 runs (159 atoms): 440 to 1,208 s each on 16 vCPUs (AMD EPYC, Intel Xeon)."]}